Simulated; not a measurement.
{"property": "adsorption energy", "adsorbate": "HF", "adsorbate_name": "hydrogen fluoride", "adsorbate_formula": "HF", "surface": "bare bixbyite In₂O₃(111)", "series": ["Adsorption of the hydrides of C, N, O and F on bare bixbyite In₂O₃(111), changing the element", "Adsorption of the hydrogen halides on bare bixbyite In₂O₃(111), changing the halogen", "Adsorption of fluorinating gases on bare bixbyite In₂O₃(111), changing the gas", "Adsorption of HF on bare oxides, changing the oxide", "Adsorption of HF on bixbyite In₂O₃(111), changing how the surface is ended"], "definition": "The energy of the slab with one adsorbate, less those of the relaxed clean slab and the free adsorbate, so that a negative one means binding. It has no zero-point, thermal or spin–orbit term.", "method": "Plane-wave PAW DFT, with a dipole correction and Gaussian smearing of 0.01 eV, extrapolated to none. r²SCAN+rVV10 relaxed the slabs at a cutoff of 570 eV with the Γ point. rev-vdW-DF2, RPBE-D3, HSE06-D3 and ωB97M-V are self-consistent single points on those structures, at 510 eV (570 for ωB97M-V). D3 is the dftd3 library's, with zero damping for RPBE and Becke–Johnson damping for HSE06. The free adsorbate is in a box, at Γ. The DFT code's cutoffs are the middle of a smooth edge, and its single points have its search for lower electronic states. The slab's runs have no spin, and that with the adsorbate was tested for a magnetic state.", "slab": "The slab was cut from the bulk crystal, with 3 trilayers, of which the lowest is held. Its back is bare and relaxed. Its cell has 72 O and 48 In, and one adsorbate on one side, which is 0.56 per nm².", "search": "The learned potential PET-MAD with D3 proposed poses from 80 starts and 24 further moves, and a second search proposed other sites for a product. DFT took a few steps in 14 trials, and went on to relax 9. The search was for the whole molecule, and didn't look for its reactions, whose products may lie much lower. Starts were put in contact, so a barrier may lie between the gas and a structure here.", "known_errors": "Against 25 measured energies of small molecules on bare MgO, TiO₂ and ZnO, r²SCAN+rVV10 passed our check. It missed them by 0.12 eV on average (20% of their mean), always binding too strongly, and changes between like cases by 0.08 eV (23%). The other methods' errors in the energies were 9% in rev-vdW-DF2, 17% in RPBE-D3, 24% in HSE06-D3 and 19% in ωB97M-V. None of those adsorbates had F, so this case counts as unchecked. In 76 adsorptions of molecules on silicon and, less often, its oxide and nitride, mostly weak ones, the mean differences from our values corrected to CCSD(T) were 8% (0.05 eV) for r²SCAN+rVV10, 10% for rev-vdW-DF2, 12% for ωB97M-V, 15% for RPBE-D3 and 17% for HSE06-D3. In 70 random cases, two searches that were at least as thorough as this one differed by over 0.05 eV in five (by up to 1.2 eV, or about 50%), and in a sixth only one of them found a minimum with the molecule whole. So a lower structure is missed in a few per cent or more. In 25 cases, 1.3 to 2 times the area moved the energy by 0.02 eV on average (1%), and 0.19 at most. In 27 cases on nine crystalline faces, a slab half as thick again moved it by 0.01 eV on average (1%) and 0.08 at most, but on rutile TiO₂(110) the thickness moved it by up to 0.3 eV (12%).", "adsorption_energy_eV": {"r²SCAN+rVV10": -0.31, "rev-vdW-DF2": -0.22, "RPBE-D3": -0.18, "HSE06-D3": -0.23, "ωB97M-V": -0.28}, "agreement": "The 5 functionals agree on the sign. They span 0.13 eV, or 42% of r²SCAN+rVV10's value.", "lower_product_from_another_start": {"about": "So in r²SCAN+rVV10 the whole adsorbate is at best metastable. The barrier to this wasn't calculated and may be high, and other products may lie lower.", "binding": "It is split into F (bonded to the surface's In) and H (bonded to the surface's O). Within the adsorbate 1 F–H bond opened.", "energy_from_the_same_zero_eV": {"r²SCAN+rVV10": -2.17, "rev-vdW-DF2": -1.85, "RPBE-D3": -1.7, "HSE06-D3": -1.99, "ωB97M-V": -2.19}}, "in_r²SCAN+rVV10": {"geometry": {"about": "A bond here is a distance within 0.4 Å of the sum of two covalent radii, or 0.3 Å with H.", "binding": "No atom of it is within bonding distance of the surface, and it has no ordinary hydrogen bond.", "pair_that_comes_nearest_to_a_bond_ang": {"adsorbate F to surface In": 3.16}, "height_of_its_lowest_F_over_the_outermost_O_ang": 0.93, "its_most_changed_bonds_free_and_adsorbed_ang": {"F–H": [[0.921, 0.925]]}, "largest_move_in_the_slab_but_for_H_ang": {"O": 0.05}, "shortest_distance_to_its_periodic_images_ang": 14.32}, "parts_of_the_energy_eV": {"straining_the_slab": 0.02, "straining_the_adsorbate": 0.01, "joining_the_two_in_those_shapes": -0.34}, "rVV10's_term_within_the_whole_eV": -0.08, "bader_charges_e": {"net_on_the_adsorbate's_atoms": -0.01}, "dipole_of_the_free_adsorbate_debye": 1.79, "shift_of_the_vacuum_level_on_adsorption_eV": -0.39, "vibrations": {"about": "Harmonic and unscaled. The slab is fixed. Modes against the surface are rough, and those under 100 cm⁻¹ aren't listed.", "free_per_cm": [4092], "adsorbed_per_cm": [4025, 203, 188], "change_of_zero_point_energy_on_adsorption_eV": 0.03}, "structure": {"about": "In Å, from the slab's nearest atom, with z along the outward normal.", "cell_ang": [[14.324, 0.0, 0.0], [-7.162, 12.405, 0.0], [0.0, 0.0, 25.0]], "adsorbate": ["F -0.37 -1.96 2.35", "H -0.38 -1.94 3.27"], "nearest_atoms_of_the_slab": ["O 0.00 0.00 0.00", "O -2.29 -2.70 0.00", "O 1.19 -3.33 0.01", "In -2.12 -0.62 0.08", "In 1.72 -1.19 0.08", "In -0.69 -4.22 0.08", "O -2.24 1.30 0.92", "O 3.44 -2.04 0.92", "O -2.30 -5.29 0.92", "In -0.47 2.22 0.30"]}}, "orbital_levels_from_the_vacuum_eV": {"about": "A thin slab's edges differ from a thick crystal's, and may be those of either face. An empty level within 1.2 eV of the vacuum is left out.", "r²SCAN+rVV10": {"clean_slab_over_the_whole_zone": {"highest_filled": -6.5, "lowest_empty": -5.09}, "free_adsorbate": {"highest_filled": -10.07}, "with_the_adsorbate_on_the_mesh": {"highest_filled": -6.12, "lowest_empty": -4.71, "shares_of_those_on_the_adsorbate": [0.0, 0.01]}}, "HSE06": {"clean_slab_over_the_whole_zone": {"highest_filled": -7.18, "lowest_empty": -4.79}, "free_adsorbate": {"highest_filled": -11.42}, "with_the_adsorbate_on_the_mesh": {"highest_filled": -6.8, "lowest_empty": -4.41, "shares_of_those_on_the_adsorbate": [0.0, 0.01]}}}, "runs_below": "They are those on the slab with its adsorbate, and any that ran out of memory. The references' had like inputs, and are left out with their warnings. The first steps were stopped after six on purpose, which the DFT code can call a failure.", "run_times": ["search for poses with the learned potential PET-MAD-S 1.6.0 and D3 (122 atoms): 884 s on 16 vCPUs (AMD EPYC).", "r²SCAN+rVV10 first steps from several poses in the DFT code, 4 runs (122 atoms): 265 to 488 s each on 8 vCPUs (AMD EPYC).", "r²SCAN+rVV10 relaxation, 9 runs (122 atoms): 53 to 465 s each on 8 vCPUs (AMD EPYC).", "relaxations with a learned potential, and not DFT (122 atoms): 27 s on one shared H100.", "r²SCAN+rVV10 forces at displaced structures, for vibrations, in the DFT code (122 atoms): 600 s on 8 vCPUs (AMD EPYC).", "r²SCAN+rVV10 single point, 2 runs (122 atoms): 157 to 262 s each on 8 vCPUs (AMD EPYC).", "rev-vdW-DF2 and RPBE single points, 2 runs (122 atoms): 36 to 43 s each on 8 vCPUs (AMD EPYC).", "HSE06 single point, 2 runs (122 atoms): 19 to 22 s each on one H200.", "ωB97M-V single point, 2 runs (122 atoms): 27 to 29 s each on one H200."]}